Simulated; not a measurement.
{"formula": "DyFeO3", "space_group": "Pnma", "property": "phonon spectrum", "method": {"name": "harmonic phonons by finite displacements in r²SCAN+U", "program": "Our DFT code for the forces and phonopy 4.13 for the interpolation, with our own scripts for the force constants and sums", "known_error": "In our tests of r²SCAN on magnetic insulators, mostly with a U, the highest optical frequency at Γ, without any longitudinal shift, was typically 1% from the measured one and at worst 35% (17 crystals), and the entropy, which lacks the spins' part, up to 22% too low (4)."}, "notes": ["The force constants are from frozen waves at 8 distinct wavevectors, on a superlattice that is at least 10 Å across.", "The LO–TO splitting is from Born charges and ε∞ found by perturbation theory in our DFT code with PBEsol+U, on the crystal as relaxed in PBEsol+U, with a U of 3.5 eV on Fe, so the longitudinal modes and the highest frequency are less sure than the rest.", "The sums over the modes are given whether or not the crystal survives to each temperature, and leave out anharmonicity, thermal expansion and the spins' part.", "The sums also lack the part of the 4f electrons that are held in the core.", "An instability between the calculated wavevectors could be missed, as could a weak one to a uniform strain.", "The Debye temperature is that of a Debye spectrum with the same mean frequency, and can lie far from the usual one, which rests on the sound waves.", "The dispersion's lines are in the reciprocal axes of the conventional cell, and run from Γ up to the wave that doubles the primitive cell. A point with * is interpolated, which is least sure for the lowest branches, and can make a real mode imaginary. At ζ = 0 the longitudinal modes have their shift for that direction.", "Wavevectors q are in the reciprocal axes of the conventional cell.", "Our tests of these vibrations against measurement had no crystal with a partly filled 4f shell in the core.", "The remaining notes are on the crystal's structure and ground state.", "Dy is calculated as trivalent, with its 4f electrons held in the core, so their moment and levels are left out. Its PAW file is pslibrary's, regenerated with an added f projector that was set by agreement with VASP.", "In our tests on oxides, the gap in r²SCAN with a U missed measured ones by 0.5 eV on average, and was about as often too wide as too narrow.", "r²SCAN+U can choose the wrong magnetic order, or give one to a crystal that really has none."], "values": {"has_imaginary_modes": false, "highest_frequency_cm-1": 655, "optical_frequencies_at_gamma_cm-1": [80, 103, 110, 114, 115, 123, 138, 138, 158, 163, 164, 168, 177, 196, 204, 241, 242, 255, 257, 267, 268, 287, 299, 309, 311, 318, 320, 320, 335, 341, 346, 358, 359, 359, 363, 368, 412, 422, 428, 428, 432, 439, 471, 490, 493, 498, 499, 516, 528, 528, 532, 543, 547, 558, 608, 630, 654], "frequencies_at_zone_boundary_cm-1": {"q = (0, 1/2, 0)": [67, 67, 78, 78, 95, 95, 112, 112, 129, 129, 137, 137, 170, 170, 184, 184, 218, 218, 236, 236, 258, 258, 259, 259, 300, 300, 308, 308, 317, 317, 331, 331, 335, 335, 348, 348, 395, 395, 396, 396, 425, 425, 459, 459, 460, 460, 483, 483, 518, 518, 524, 524, 530, 530, 543, 543, 626, 626, 648, 648], "q = (1/2, 0, 1/2)": [73, 73, 73, 73, 99, 99, 105, 105, 112, 112, 164, 164, 166, 166, 190, 190, 202, 202, 255, 255, 256, 256, 257, 257, 260, 260, 300, 300, 332, 332, 334, 334, 336, 336, 390, 390, 398, 398, 414, 414, 427, 427, 431, 431, 431, 431, 478, 478, 520, 520, 534, 534, 536, 536, 566, 566, 615, 615, 633, 633], "q = (1/2, 1/2, 0)": [75, 75, 75, 75, 100, 100, 100, 100, 127, 127, 127, 127, 212, 212, 212, 212, 237, 237, 237, 237, 252, 252, 252, 252, 275, 275, 275, 275, 326, 326, 326, 326, 348, 348, 348, 348, 403, 403, 403, 403, 436, 436, 436, 436, 487, 487, 487, 487, 497, 497, 497, 497, 543, 543, 543, 543, 648, 648, 648, 648], "q = (1/2, 0, 0)": [80, 80, 84, 84, 101, 101, 109, 109, 124, 124, 132, 132, 164, 164, 226, 226, 230, 230, 232, 232, 245, 245, 258, 258, 277, 277, 293, 293, 323, 323, 326, 326, 347, 347, 367, 367, 374, 374, 417, 417, 436, 436, 448, 448, 463, 463, 473, 473, 512, 512, 526, 526, 537, 537, 552, 552, 638, 638, 642, 642], "q = (0, 0, 1/2)": [81, 81, 83, 83, 89, 89, 99, 99, 115, 115, 144, 144, 171, 171, 215, 215, 222, 222, 233, 233, 245, 245, 260, 260, 288, 288, 302, 302, 305, 305, 330, 330, 353, 353, 374, 374, 376, 376, 414, 414, 419, 419, 440, 440, 451, 451, 463, 463, 493, 493, 526, 526, 545, 545, 568, 568, 637, 637, 649, 649], "q = (0, 1/2, 1/2)": [82, 82, 86, 86, 98, 98, 101, 101, 106, 106, 121, 121, 211, 211, 211, 211, 230, 230, 234, 234, 244, 244, 246, 246, 281, 281, 304, 304, 306, 306, 319, 319, 349, 349, 368, 368, 397, 397, 412, 412, 417, 417, 428, 428, 461, 461, 481, 481, 494, 494, 497, 497, 540, 540, 574, 574, 646, 646, 651, 651], "q = (1/2, 1/2, 1/2)": [84, 84, 84, 84, 94, 94, 94, 94, 128, 128, 128, 128, 191, 191, 191, 191, 238, 238, 238, 238, 246, 246, 246, 246, 286, 286, 286, 286, 329, 329, 329, 329, 364, 364, 364, 364, 401, 401, 401, 401, 424, 424, 424, 424, 470, 470, 470, 470, 513, 513, 513, 513, 550, 550, 550, 550, 634, 634, 634, 634]}, "dispersion_cm-1": {"(ζ, 0, 0)": {"ζ = 0": [0, 0, 0, 80, 103, 110, 114, 115, 123, 137, 138, 158, 163, 164, 168, 177, 197, 204, 242, 255, 257, 262, 267, 268, 287, 299, 309, 311, 318, 319, 335, 341, 346, 358, 359, 359, 363, 368, 410, 412, 422, 428, 428, 432, 471, 490, 493, 498, 499, 504, 516, 528, 532, 543, 547, 558, 608, 626, 630, 654], "ζ = 1/4*": [46, 55, 84, 84, 97, 111, 112, 114, 116, 120, 134, 147, 162, 166, 194, 196, 197, 212, 246, 250, 255, 257, 273, 273, 281, 283, 291, 305, 311, 331, 332, 337, 344, 350, 364, 364, 367, 378, 393, 421, 431, 433, 435, 444, 460, 473, 487, 493, 496, 519, 524, 528, 531, 543, 547, 554, 620, 631, 635, 653], "ζ = 1/2": [80, 80, 84, 84, 101, 101, 109, 109, 124, 124, 132, 132, 164, 164, 226, 226, 230, 230, 232, 232, 245, 245, 258, 258, 277, 277, 293, 293, 323, 323, 326, 326, 347, 347, 367, 367, 374, 374, 417, 417, 436, 436, 448, 448, 463, 463, 473, 473, 512, 512, 526, 526, 537, 537, 552, 552, 638, 638, 642, 642]}, "(0, ζ, 0)": {"ζ = 0": [0, 0, 0, 80, 103, 110, 114, 115, 123, 137, 138, 163, 164, 167, 177, 186, 196, 204, 241, 242, 255, 257, 267, 287, 296, 299, 309, 317, 318, 320, 320, 335, 341, 346, 358, 359, 363, 368, 412, 422, 428, 428, 432, 439, 471, 474, 490, 493, 499, 501, 516, 528, 528, 543, 547, 558, 608, 619, 630, 654], "ζ = 1/4*": [36, 42, 62, 83, 99, 104, 106, 116, 125, 129, 138, 153, 168, 173, 174, 194, 198, 215, 235, 246, 252, 256, 264, 277, 298, 300, 302, 317, 317, 320, 329, 332, 336, 338, 353, 354, 376, 377, 408, 415, 424, 428, 436, 447, 473, 475, 483, 491, 504, 510, 521, 526, 527, 537, 545, 553, 617, 623, 637, 653], "ζ = 1/2": [67, 67, 78, 78, 95, 95, 112, 112, 129, 129, 137, 137, 170, 170, 184, 184, 218, 218, 236, 236, 258, 258, 259, 259, 300, 300, 308, 308, 317, 317, 331, 331, 335, 335, 348, 348, 395, 395, 396, 396, 425, 425, 459, 459, 460, 460, 483, 483, 518, 518, 524, 524, 530, 530, 543, 543, 626, 626, 648, 648]}, "(0, 0, ζ)": {"ζ = 0": [0, 0, 0, 80, 103, 110, 114, 116, 123, 137, 138, 158, 163, 164, 168, 192, 196, 204, 241, 242, 255, 267, 268, 277, 299, 309, 311, 318, 320, 320, 328, 335, 341, 346, 359, 359, 363, 368, 379, 422, 428, 428, 432, 439, 471, 490, 493, 498, 499, 509, 528, 528, 531, 532, 543, 547, 608, 624, 630, 654], "ζ = 1/4*": [48, 49, 89, 90, 92, 105, 109, 112, 113, 115, 126, 157, 160, 179, 184, 194, 211, 214, 232, 244, 245, 266, 275, 276, 285, 296, 303, 308, 310, 320, 330, 333, 334, 365, 366, 367, 368, 375, 384, 416, 426, 431, 432, 438, 456, 467, 479, 479, 489, 521, 522, 530, 531, 544, 548, 565, 627, 631, 634, 655], "ζ = 1/2": [81, 81, 83, 83, 89, 89, 99, 99, 115, 115, 144, 144, 171, 171, 215, 215, 222, 222, 233, 233, 245, 245, 260, 260, 288, 288, 302, 302, 305, 305, 330, 330, 353, 353, 374, 374, 376, 376, 414, 414, 419, 419, 440, 440, 451, 451, 463, 463, 493, 493, 526, 526, 545, 545, 568, 568, 637, 637, 649, 649]}}, "density_of_states": {"bin_width_cm-1": 40, "percent_of_modes": [0, 3, 11, 5, 5, 7, 10, 6, 9, 6, 8, 6, 7, 7, 1, 4, 3]}, "mean_frequency_cm-1": 330, "mean_frequency_by_element_cm-1": {"Dy": 131, "Fe": 261, "O": 419}, "debye_temperature_of_the_mean_frequency_K": 633, "widest_gap_cm-1": 34, "branch_groups": [{"branches": 56, "range_cm-1": [0, 574], "kinetic_energy_percent": {"O": 58, "Dy": 21, "Fe": 21}}, {"branches": 4, "range_cm-1": [608, 655], "kinetic_energy_percent": {"O": 95}}], "zero_point_energy_meV_per_atom": 61.4, "vibrational_free_energy_meV_per_atom": {"50 K": 61, "100 K": 60, "200 K": 50, "298 K": 33, "600 K": -57, "1000 K": -232}, "vibrational_entropy_J_per_K_mol_atoms": {"50 K": 1.4, "100 K": 5.0, "200 K": 13.2, "298 K": 20.3, "600 K": 35.6, "1000 K": 47.9}, "isochoric_heat_capacity_J_per_K_mol_atoms": {"50 K": 3.0, "100 K": 8.0, "200 K": 15.9, "298 K": 19.8, "600 K": 23.4, "1000 K": 24.4}, "isochoric_specific_heat_at_298_K_J_per_g_K": 0.371, "mean_on_site_force_constant_N_per_m": {"Dy": 224, "Fe": 256, "O": 182}, "rms_displacement_along_one_axis_at_298_K_Å": {"Dy": 0.067, "Fe": 0.062, "O": 0.075}, "rms_displacement_along_one_axis_at_0_K_Å": {"Dy": 0.031, "Fe": 0.037, "O": 0.054}, "rms_displacement_by_axis_at_298_K_Å": {"Dy": {"a": 0.061, "b": 0.071, "c": 0.069}, "Fe": {"a": 0.063, "b": 0.061, "c": 0.063}, "O": {"a": 0.072, "b": 0.077, "c": 0.074}}}, "measured": ["The measured highest Raman-active phonon that isn't an LO mode is 639 cm⁻¹, at 80 K, by Raman scattering, on a powder (Weber et al., arXiv:1609.07987, 2016).", "A measured frequency includes anharmonicity, which a harmonic one leaves out, and a mode that the measurement doesn't see can lie higher.", "Measured: highest zone-centre phonon 639 cm⁻¹ (orthorhombic perovskite, Pnma setting, Raman measurement quoted from earlier work).", "Measured: highest zone-centre phonon 639.4 cm⁻¹ (powder, 80 K, Raman)."], "structure": {"cell": {"a": 5.599, "b": 7.617, "c": 5.272}, "sites": [["Dy", "4c", 0.0696, 0.25, 0.4803], ["Fe", "4a", 0, 0, 0], ["O", "4c", 0.4597, 0.25, 0.6132], ["O", "8d", 0.1956, 0.5581, 0.6928]], "relaxed_in": "r²SCAN+U (U = 2.5 eV on Fe)", "starting_structure": "a measured one from the Crystallography Open Database"}, "ground_state": {"method": "r²SCAN+U", "program": "our DFT code", "energy_above_hull_meV_per_atom": 0, "magnetic_order_without_4f_moments": "antiferromagnetic"}, "notes_on_the_results": {"notes": ["The optical frequencies at Γ are without the shift of the longitudinal modes, which takes none above the highest.", "The zone's boundary is listed only where a wave doubles the cell. The softest mode there has 70% of its kinetic energy on Dy, 16% on Fe and 14% on O, and moves the atoms mostly along c. Dy moves furthest.", "The forces are those of its calculated antiferromagnetic order at 0 K."]}, "run_times": {"this_property": ["Our DFT code, r²SCAN+U single point, 45 runs (spin-polarised): from 37 s (20 atoms, 64 k-points) to 6.3 min (40 atoms, 32 k-points) on 4 vCPUs, summing to 1.8 h.", "Our DFT code, r²SCAN+U single point, 34 runs (spin-polarised): from 24 s (20 atoms, 64 k-points) to 2.8 min (40 atoms, 32 k-points) on 16 vCPUs, summing to 30 min.", "Our DFT code, r²SCAN+U single point, 2 runs (40 atoms, 32 k-points, spin-polarised): 4 to 5 s each on one H100 GPU.", "Our DFT code, PBEsol+U single point (20 atoms, 54 k-points, spin-polarised): 30 s on 4 vCPUs (Intel Xeon).", "Our DFT code, PBEsol+U single point (20 atoms, 180 k-points, spin-polarised): 24 s on 16 vCPUs (Intel Xeon).", "Our DFT code, PBEsol+U relaxation (20 atoms, 54 k-points, spin-polarised, 6 steps): 40 s on 16 vCPUs (Intel Xeon).", "Our DFT code, PBEsol+U single point with band energies, 2 runs (20 atoms, 180 k-points, spin-polarised): 27 s (bands at 5 k-points) and 41 s (bands at 102 k-points) on 16 vCPUs (Intel Xeon).", "Our DFT code, PBEsol+U DFPT permittivity and Born charges with their ground state (20 atoms, 72 k-points, 288-point k-mesh for the field's response in a reduced basis, spin-polarised): 5.5 min on 16 vCPUs (AMD EPYC).", "phonopy, phonon spectrum and thermal properties from given force constants (20 atoms): 9 s on 4 vCPUs (Intel Xeon).", "phonopy, phonon density of states from given force constants (20 atoms): 3 s on 4 vCPUs (AMD EPYC).", "phonopy, phonon dispersion from given force constants (20 atoms): 2 s on 4 vCPUs (Intel Xeon).", "Together these used 17 vCPU-hours and 9 s of an H100."]}}